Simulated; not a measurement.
{"material": "amorphous Sr₀.₇Zr₀.₃O₁.₃ on monolayer WS₂", "family": "amorphous insulators on monolayer channels", "design": {"channel": "WS2", "host": "Sr", "guest": "Zr", "share": 0.3, "nitrogen": 0}, "what": "one periodic stack of amorphous Sr₀.₇Zr₀.₃O₁.₃ and monolayer WS₂, with two interfaces", "formula": "Sr33W12Zr14H8O65S24", "method": "A stack is periodic, with one perfect trigonal prismatic sheet of 12 formula units between the two faces of a film of the insulator. The film was melted and quenched alone by the learned potential PET-MAD, with every mass set to 25 u, and four hydrogens on each face, which extra anions balance (two H₂O in an oxide). Restraints kept it within 21 Å, the anions apart, and each hydrogen on an anion near its face. That potential, with D3's dispersion, laid the sheet on the film and set the stack's height. Then r²SCAN+rVV10 relaxed its atoms for up to about eight steps at Γ, and r²SCAN at one other k-point lined up the sheet and the film's middle by the potentials at their atoms. The insulator's edges are medians over 6 cells of the glass alone, which PET-MAD quenched and r²SCAN relaxed. They are from PBE0 with 1/ε∞ of exact exchange, in one snapshot of PET-MAD's zero-point and 300 K vibrations. The sheet is cut from the 2H crystal, as r²SCAN+rVV10 relaxes that. Its edges are the free sheet's in HSE06, each moved as spin–orbit coupling moves r²SCAN's. The code is our DFT code, but for the crystal, the spin–orbit shifts and the glass's ε∞, which are VASP's.", "check_against_measurements": {"summary": "This method failed its check, against 20 barriers for holes by photoemission on MoS₂ and WS₂ of one or more layers. A change of insulator was 1.31 eV off (root mean square), where 0.5 was allowed and predicting no change gives 1.28. The values were 1.0 eV off, and the worst, one each of TiO₂ and ZnO, 2.5 eV. Three changes of channel on silica were 0.95 eV off, against 0.57. Six conduction edges by internal photoemission were from 0.4 eV too low to 1.4 eV too high. These figures are from before hydrogen was tethered to the anions in the melt. The channel's gap, which the barrier for electrons subtracts, is unchecked, as are the density, the permittivity and the bonds.", "properties": {}}, "caveats": ["The barriers rest on the dipoles of the film's faces, which the potential and the assumed amount of hydrogen set, and the standard errors leave that out. The potential feels no long-range field, and nothing keeps a film unpolarised. So a stack's barriers are for the film's middle, between faces whose own can differ by 2 eV. An insulator that is grown on a sheet may meet it quite differently, and its screening of the sheet's gap isn't included.", "A stack has a gap if r²SCAN gives it over 0.3 eV at its one k-point. The others are averaged in, and the mean is unsound if they are the majority.", "By our own rule, a cell is partly crystallised if its cations' strongest Bragg peak is over half a perfect crystal's. Glassy ones have 0.15 to 0.4 of it, and some lie between.", "The hybrid's gaps of these glasses can miss those of real films by about 2 eV either way. Silica's is 9.9 eV against a measured 8.9 (Afanas'ev and Stesmans, 2000).", "The quick quench leaves defects in some films, such as molecules of water, or silicon with under four anions."], "this_stack": {"electron_barrier_ev": 3.018, "hole_barrier_ev": -0.025, "r2scan_gap_at_one_k_point_ev": 0.646}, "mean_of_all_stacks": {"electron_barrier_ev": 3.346, "hole_barrier_ev": -0.35, "percent_with_a_gap": 86.667}, "partly_crystallised": false, "strongest_bragg_peak_of_the_cations": 0.487, "closest_pair_across_without_hydrogen": {"atoms": "S–O", "angstrom": 2.9}, "hydrogens_on_no_anion": 0, "oxygens_with_two_or_more_hydrogens": 0, "quench_ps": 14.7, "structure_from_learned_potential": {"lattice_angstrom": [[10.97, 0.0, 0.0], [-5.485, 9.5, 0.0], [0.0, 0.0, 25.519]], "sites_fractional": [["W", 0.1859, 0.6444, 0.062], ["S", 0.8518, 0.3112, 0.9999], ["S", 0.8515, 0.3122, 0.1221], ["W", 0.3515, 0.978, 0.0623], ["S", 0.0204, 0.6448, 0.0008], ["S", 0.0183, 0.6442, 0.1218], ["W", 0.1854, 0.1447, 0.0621], ["S", 0.8524, 0.8118, 0.0006], ["S", 0.8515, 0.811, 0.1223], ["W", 0.3511, 0.4773, 0.0624], ["S", 0.0187, 0.1446, 0.0009], ["S", 0.0178, 0.1453, 0.1227], ["W", 0.5183, 0.811, 0.062], ["S", 0.1855, 0.4775, 0.0006], ["S", 0.1839, 0.4779, 0.1232], ["W", 0.5189, 0.3123, 0.0624], ["S", 0.1856, 0.9787, 0.0005], ["S", 0.1849, 0.9776, 0.123], ["W", 0.685, 0.6442, 0.0616], ["S", 0.3525, 0.3117, 0.0016], ["S", 0.3512, 0.311, 0.1239], ["W", 0.8519, 0.9782, 0.0617], ["S", 0.5172, 0.6434, 0.0007], ["S", 0.5184, 0.6446, 0.1233], ["W", 0.6853, 0.1448, 0.0618], ["S", 0.3521, 0.8116, 0.0014], ["S", 0.352, 0.8118, 0.1231], ["W", 0.8516, 0.4781, 0.0611], ["S", 0.5185, 0.1455, 0.0016], ["S", 0.5186, 0.1447, 0.1234], ["W", 0.0192, 0.8118, 0.0615], ["S", 0.6849, 0.4777, 0.0002], ["S", 0.6872, 0.4791, 0.123], ["W", 0.0186, 0.3117, 0.0614], ["S", 0.6852, 0.9782, 0.0005], ["S", 0.6851, 0.9776, 0.1224], ["O", 0.1358, 0.975, 0.7164], ["O", 0.3417, 0.8908, 0.3285], ["O", 0.9523, 0.8016, 0.3244], ["O", 0.9323, 0.166, 0.3131], ["Sr", 0.3117, 0.8958, 0.4161], ["Sr", 0.8848, 0.3055, 0.3728], ["Sr", 0.6526, 0.3146, 0.2494], ["O", 0.883, 0.1619, 0.7172], ["O", 0.469, 0.1392, 0.4478], ["O", 0.2098, 0.0858, 0.3861], ["O", 0.368, 0.3446, 0.8231], ["Zr", 0.648, 0.5354, 0.4795], ["Sr", 0.8282, 0.5206, 0.5956], ["O", 0.6784, 0.4757, 0.8321], ["O", 0.806, 0.8709, 0.7461], ["O", 0.649, 0.253, 0.3379], ["Sr", 0.8389, 0.8289, 0.5665], ["Sr", 0.5861, 0.005, 0.3224], ["Sr", 0.5006, 0.9836, 0.8948], ["O", 0.1727, 0.3455, 0.5329], ["O", 0.4881, 0.8122, 0.8315], ["O", 0.2043, 0.4415, 0.2694], ["O", 0.2618, 0.7922, 0.8842], ["O", 0.5588, 0.759, 0.3007], ["O", 0.9327, 0.4267, 0.7648], ["Zr", 0.2733, 0.7115, 0.8048], ["O", 0.5822, 0.1197, 0.678], ["O", 0.0826, 0.2835, 0.4291], ["O", 0.9729, 0.4509, 0.6513], ["Sr", 0.3994, 0.7398, 0.6684], ["O", 0.0552, 0.5596, 0.3997], ["O", 0.2894, 0.6297, 0.5836], ["Sr", 0.2061, 0.7976, 0.5567], ["O", 0.6313, 0.3565, 0.5379], ["O", 0.0396, 0.0628, 0.811], ["Sr", 0.0695, 0.7112, 0.7022], ["O", 0.5165, 0.62, 0.7338], ["Sr", 0.9739, 0.3057, 0.2369], ["O", 0.3707, 0.2444, 0.2766], ["O", 0.5859, 0.0574, 0.5352], ["Sr", 0.2811, 0.5055, 0.4522], ["O", 0.9597, 0.7152, 0.8904], ["O", 0.6979, 0.1061, 0.237], ["O", 0.1634, 0.7762, 0.2323], ["O", 0.4038, 0.4908, 0.3646], ["O", 0.236, 0.0403, 0.5599], ["O", 0.0993, 0.8009, 0.465], ["Sr", 0.8242, 0.9251, 0.2908], ["Zr", 0.9912, 0.052, 0.7336], ["Zr", 0.1057, 0.437, 0.5896], ["Sr", 0.8108, 0.5535, 0.3449], ["O", 0.8189, 0.6215, 0.7151], ["Zr", 0.0556, 0.3944, 0.7168], ["O", 0.2948, 0.9031, 0.6463], ["Zr", 0.3839, 0.0433, 0.7094], ["O", 0.0404, 0.5427, 0.5298], ["Sr", 0.9138, 0.6868, 0.2314], ["Zr", 0.5574, 0.7011, 0.3745], ["O", 0.9091, 0.2603, 0.5643], ["O", 0.183, 0.1937, 0.9018], ["Sr", 0.7764, 0.0848, 0.6314], ["Sr", 0.4334, 0.5046, 0.5755], ["Sr", 0.9538, 0.8976, 0.4114], ["O", 0.7312, 0.8977, 0.3876], ["O", 0.652, 0.1889, 0.8319], ["O", 0.7654, 0.4325, 0.4423], ["Sr", 0.7216, 0.367, 0.7214], ["Sr", 0.4962, 0.5944, 0.8303], ["Sr", 0.4787, 0.1514, 0.5931], ["O", 0.197, 0.4009, 0.6516], ["O", 0.3982, 0.1282, 0.8832], ["O", 0.0117, 0.785, 0.6141], ["Sr", 0.1562, 0.9619, 0.8654], ["Sr", 0.451, 0.5253, 0.2597], ["Sr", 0.2526, 0.161, 0.48], ["O", 0.676, 0.5386, 0.2671], ["Zr", 0.9737, 0.5928, 0.4661], ["Sr", 0.1812, 0.6338, 0.3042], ["O", 0.1412, 0.2814, 0.7518], ["O", 0.2374, 0.512, 0.8312], ["O", 0.9825, 0.0334, 0.6437], ["O", 0.9183, 0.475, 0.2741], ["O", 0.4429, 0.7525, 0.4237], ["O", 0.6044, 0.5166, 0.6416], ["Zr", 0.6851, 0.6914, 0.6904], ["Zr", 0.1434, 0.0002, 0.6318], ["Sr", 0.6464, 0.9061, 0.4789], ["O", 0.8446, 0.6435, 0.5144], ["O", 0.11, 0.7458, 0.7976], ["Sr", 0.8814, 0.4192, 0.8548], ["Zr", 0.1621, 0.2884, 0.8336], ["Sr", 0.3691, 0.3657, 0.7115], ["O", 0.4728, 0.2253, 0.7545], ["O", 0.6558, 0.8155, 0.6379], ["Sr", 0.657, 0.0065, 0.7718], ["O", 0.3351, 0.1716, 0.6575], ["Sr", 0.1936, 0.9718, 0.2947], ["Sr", 0.1713, 0.2701, 0.3394], ["Sr", 0.8728, 0.7157, 0.8031], ["O", 0.3915, 0.89, 0.7499], ["O", 0.6876, 0.6276, 0.4082], ["O", 0.2127, 0.6013, 0.7307], ["O", 0.4375, 0.4047, 0.4774], ["Zr", 0.6476, 0.2235, 0.4856], ["O", 0.0089, 0.9595, 0.23], ["Zr", 0.9713, 0.209, 0.4959], ["Sr", 0.4669, 0.2854, 0.3736], ["O", 0.7933, 0.1774, 0.4559], ["O", 0.9848, 0.2734, 0.8754], ["Zr", 0.5173, 0.273, 0.8311], ["O", 0.9226, 0.0105, 0.4994], ["O", 0.6157, 0.68, 0.5182], ["H", 0.659, 0.0519, 0.2056], ["H", 0.2397, 0.8074, 0.208], ["H", 0.0308, 0.009, 0.1974], ["H", 0.3237, 0.2328, 0.2436], ["H", 0.1646, 0.7426, 0.8957], ["H", 0.9054, 0.7007, 0.9217], ["H", 0.2787, 0.2139, 0.9073], ["H", 0.9632, 0.2083, 0.9038]]}, "structure_after_r2scan": {"lattice_angstrom": [[10.97, 0.0, 0.0], [-5.485, 9.5, 0.0], [0.0, 0.0, 25.519]], "sites_fractional": [["W", 0.1893, 0.6365, 0.0605], ["S", 0.8548, 0.3033, 0.9982], ["S", 0.8558, 0.305, 0.1208], ["W", 0.3548, 0.9702, 0.0607], ["S", 0.0241, 0.6376, 0.9986], ["S", 0.0222, 0.6362, 0.1215], ["W", 0.1893, 0.1371, 0.06], ["S", 0.8549, 0.8043, 0.9996], ["S", 0.8552, 0.8036, 0.1216], ["W", 0.3549, 0.4698, 0.0606], ["S", 0.0228, 0.1372, 0.9984], ["S", 0.0231, 0.1392, 0.1215], ["W", 0.5222, 0.8033, 0.061], ["S", 0.1898, 0.4707, 0.998], ["S", 0.1883, 0.4699, 0.1221], ["W", 0.5226, 0.3047, 0.0607], ["S", 0.1891, 0.9704, 0.9984], ["S", 0.1887, 0.9704, 0.1221], ["W", 0.6883, 0.6362, 0.0606], ["S", 0.3566, 0.3042, 0.9991], ["S", 0.3551, 0.3034, 0.1224], ["W", 0.8563, 0.9717, 0.0605], ["S", 0.5218, 0.6367, 0.999], ["S", 0.5217, 0.6361, 0.1225], ["W", 0.6886, 0.1368, 0.0607], ["S", 0.3565, 0.8036, 0.9996], ["S", 0.3554, 0.8034, 0.1224], ["W", 0.856, 0.4712, 0.0595], ["S", 0.5223, 0.1379, 0.9996], ["S", 0.5217, 0.1373, 0.1221], ["W", 0.023, 0.8039, 0.0603], ["S", 0.6883, 0.4707, 0.9984], ["S", 0.6905, 0.4709, 0.1221], ["W", 0.0231, 0.3047, 0.0595], ["S", 0.6886, 0.9702, 0.9989], ["S", 0.6894, 0.9701, 0.1219], ["O", 0.1335, 0.9713, 0.7206], ["O", 0.3393, 0.8941, 0.326], ["O", 0.9593, 0.8023, 0.3259], ["O", 0.9074, 0.16, 0.3143], ["Sr", 0.3229, 0.9058, 0.4156], ["Sr", 0.8694, 0.3031, 0.3767], ["Sr", 0.6383, 0.3285, 0.2489], ["O", 0.8874, 0.164, 0.7144], ["O", 0.469, 0.1473, 0.4481], ["O", 0.2042, 0.0953, 0.3869], ["O", 0.368, 0.3424, 0.8234], ["Zr", 0.6464, 0.5289, 0.4793], ["Sr", 0.8392, 0.523, 0.5917], ["O", 0.6807, 0.484, 0.8363], ["O", 0.8018, 0.8747, 0.7459], ["O", 0.6405, 0.2621, 0.3356], ["Sr", 0.8473, 0.8304, 0.5653], ["Sr", 0.5837, 0.0148, 0.3156], ["Sr", 0.5053, 0.9866, 0.8906], ["O", 0.1703, 0.3398, 0.5333], ["O", 0.489, 0.8089, 0.8309], ["O", 0.1902, 0.4402, 0.2683], ["O", 0.2635, 0.7988, 0.8854], ["O", 0.558, 0.7682, 0.3049], ["O", 0.9245, 0.4208, 0.7592], ["Zr", 0.2692, 0.7056, 0.8067], ["O", 0.5805, 0.1084, 0.6811], ["O", 0.0722, 0.2998, 0.4289], ["O", 0.9802, 0.4571, 0.6493], ["Sr", 0.3973, 0.7361, 0.6695], ["O", 0.0374, 0.5635, 0.3929], ["O", 0.2942, 0.6285, 0.5837], ["Sr", 0.216, 0.8004, 0.5569], ["O", 0.6312, 0.3602, 0.5385], ["O", 0.0342, 0.0639, 0.8128], ["Sr", 0.0671, 0.7052, 0.7055], ["O", 0.5163, 0.6193, 0.732], ["Sr", 0.9553, 0.3027, 0.2391], ["O", 0.368, 0.2576, 0.276], ["O", 0.5763, 0.0548, 0.5365], ["Sr", 0.2805, 0.509, 0.456], ["O", 0.9702, 0.7454, 0.8941], ["O", 0.6791, 0.124, 0.2299], ["O", 0.168, 0.7893, 0.2275], ["O", 0.3865, 0.4959, 0.3648], ["O", 0.2378, 0.0395, 0.563], ["O", 0.1125, 0.8037, 0.4653], ["Sr", 0.822, 0.9141, 0.2986], ["Zr", 0.9909, 0.0521, 0.7338], ["Zr", 0.1096, 0.4367, 0.5892], ["Sr", 0.8096, 0.5541, 0.3446], ["O", 0.8215, 0.6288, 0.7193], ["Zr", 0.0547, 0.3908, 0.715], ["O", 0.2925, 0.8994, 0.6499], ["Zr", 0.3831, 0.0435, 0.7117], ["O", 0.0506, 0.5418, 0.5258], ["Sr", 0.9183, 0.6973, 0.2323], ["Zr", 0.5514, 0.7014, 0.3781], ["O", 0.9055, 0.2633, 0.5641], ["O", 0.1869, 0.1912, 0.9034], ["Sr", 0.776, 0.079, 0.6305], ["Sr", 0.4434, 0.5104, 0.577], ["Sr", 0.9672, 0.8992, 0.416], ["O", 0.7376, 0.8793, 0.3937], ["O", 0.6571, 0.1934, 0.8326], ["O", 0.7665, 0.4268, 0.444], ["Sr", 0.7187, 0.373, 0.7151], ["Sr", 0.4976, 0.5946, 0.8279], ["Sr", 0.4815, 0.1575, 0.5959], ["O", 0.1987, 0.3997, 0.6518], ["O", 0.4057, 0.1363, 0.885], ["O", 0.0128, 0.78, 0.614], ["Sr", 0.1666, 0.9689, 0.858], ["Sr", 0.443, 0.5335, 0.2656], ["Sr", 0.2508, 0.1628, 0.4846], ["O", 0.6774, 0.5602, 0.2634], ["Zr", 0.979, 0.5959, 0.4644], ["Sr", 0.1691, 0.6368, 0.3045], ["O", 0.1409, 0.2813, 0.753], ["O", 0.2348, 0.5087, 0.834], ["O", 0.9822, 0.0262, 0.6453], ["O", 0.9104, 0.4832, 0.2689], ["O", 0.4428, 0.7584, 0.4272], ["O", 0.6126, 0.5113, 0.6438], ["Zr", 0.688, 0.6918, 0.6903], ["Zr", 0.1436, 0.9924, 0.6344], ["Sr", 0.6475, 0.9055, 0.482], ["O", 0.8517, 0.6483, 0.5098], ["O", 0.0903, 0.7156, 0.803], ["Sr", 0.8991, 0.4352, 0.8482], ["Zr", 0.1627, 0.2878, 0.8347], ["Sr", 0.3678, 0.3642, 0.7129], ["O", 0.4812, 0.2302, 0.7555], ["O", 0.6558, 0.8088, 0.6355], ["Sr", 0.6584, 0.0138, 0.7689], ["O", 0.3334, 0.1673, 0.661], ["Sr", 0.1956, 0.9833, 0.2962], ["Sr", 0.1564, 0.2746, 0.3419], ["Sr", 0.869, 0.7238, 0.8058], ["O", 0.3743, 0.8916, 0.7575], ["O", 0.6577, 0.593, 0.4046], ["O", 0.2138, 0.5984, 0.7332], ["O", 0.434, 0.4062, 0.4796], ["Zr", 0.6445, 0.2221, 0.4871], ["O", 0.0044, 0.9673, 0.2314], ["Zr", 0.9691, 0.2127, 0.496], ["Sr", 0.464, 0.3003, 0.3771], ["O", 0.7832, 0.1667, 0.4572], ["O", 0.9881, 0.2803, 0.8768], ["Zr", 0.5265, 0.2806, 0.832], ["O", 0.9329, 0.0179, 0.4997], ["O", 0.6229, 0.6796, 0.5174], ["H", 0.644, 0.0616, 0.2003], ["H", 0.2654, 0.8275, 0.2184], ["H", 0.0297, 0.0263, 0.201], ["H", 0.3077, 0.2468, 0.2467], ["H", 0.1655, 0.754, 0.8958], ["H", 0.9043, 0.7269, 0.922], ["H", 0.2827, 0.2072, 0.9048], ["H", 0.9394, 0.1921, 0.8951]]}, "definitions": "The barrier for holes is the channel's valence edge less the insulator's, and that for electrons is the insulator's conduction edge less the channel's. By our own rule, the glass's valence edge passes over one filled level for every 20 anions, which in oxides usually puts it 0.2 to 0.7 eV under the highest, and with nitrogen can put it further. Its conduction edge passes over up to as many empty levels that are spread over fewer than ten atoms.", "run_times": ["r²SCAN and HSE06 on the channel in our DFT code, 2 runs (3 to 12 atoms): 22 to 28 s each on 16 vCPUs (AMD EPYC, Intel Xeon).", "melt, quench and vibrations of the glass with PET-MAD, 6 runs (99 atoms): 1,698 to 3,676 s each on 4 vCPUs (AMD EPYC).", "r²SCAN relaxation of the glass in our DFT code, 6 runs (99 atoms): 137 to 946 s each on 16 vCPUs (AMD EPYC, Intel Xeon).", "levels of the glass in our DFT code, once with HSE06 and twice with dielectric-dependent PBE0, 6 runs (99 atoms): 280 to 644 s each on 16 vCPUs (AMD EPYC, Intel Xeon).", "melt and quench of the film with PET-MAD, 16 runs (120 atoms): 625 to 4,192 s each on 4 vCPUs (AMD EPYC, Intel Xeon).", "relaxation of the sheet on the film with PET-MAD and D3, 16 runs (156 atoms): 292 to 916 s each on 4 vCPUs (AMD EPYC).", "r²SCAN+rVV10 relaxation of the stack in our DFT code, 15 runs (156 atoms): 89 to 146 s each on 16 vCPUs (AMD EPYC, Intel Xeon).", "r²SCAN+rVV10 relaxation of the stack in our DFT code, with no result as it stopped with an error, 2 runs: 159 to 172 s each on 16 vCPUs (AMD EPYC)."]}